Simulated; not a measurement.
{"formula": "Pb3Cd3(BO3)4", "space_group": "P6_3/m", "property": "orbital make-up of the electronic states", "method": {"name": "r²SCAN, with Löwdin's projections of the states", "program": "our DFT code", "known_error": "In our tests on 61 crystals, our DFT code and VASP agreed within 0.05 eV on a centre and 1 point on a share nine times in ten, but another choice of orbitals often changes a share by 10 to 60% of itself, and typically moves a centre by 0.1 eV, or by 0.3 for an early metal's d and 0.7 for a metal's p."}, "notes": ["Our DFT code projects the states on free atoms' orbitals, made orthogonal by Löwdin's method, and our own script averages over energy, so counts and shares are approximate.", "A shell's centre is the mean energy of the middle 80% of its filled states, over all its element's atoms, and its marks are the means around their 10% and 90% points. Its count includes its share of the bonds, so a formally empty shell has one too.", "What a shell has below the lowest energy that is counted, as in the 2s bands of N, O and F, is left out, so its count can be short.", "In our tests against measurement (in arXiv:1505.05245 and arXiv:2007.11150), r²SCAN put the d states of Zn and Cd 1.6 to 3.2 eV too high.", "Energies are from the valence-band top, and states are counted down to −12 eV, or −17 for Pb 6s and Cd 4d. A shell may have gaps between its marks, so its centre is a mean and needn't be a level. Weight in a distant band can pull a mark far out, and the centre too.", "The shares of the highest filled and the lowest empty state are means over any states that are degenerate with them. Those within 0.3 eV can differ, since a flatter band nearby can outweigh that state.", "The rest of the states lies in shells that aren't named, such as most elements' outer s, or in no orbital, as between the atoms. Most metals' empty p shells aren't projected on, so their neighbours' counts and shares take in part of that weight.", "These states are calculated without spin–orbit coupling, which would split Pb 6p.", "The remaining notes are on the crystal's structure and ground state.", "The gap in r²SCAN is typically 20 to 30% too narrow, by our tests."], "structure": {"cell": {"a": 10.027, "c": 7.009}, "sites": [["Pb", "6h", 0.134, 0.2864, 0.25], ["Cd", "6g", 0.5, 0, 0], ["B", "2c", "1/3", "2/3", 0.25], ["B", "6h", 0.3932, 0.1911, 0.25], ["O", "6h", 0.1876, 0.5374, 0.25], ["O", "6h", 0.4519, 0.3462, 0.25], ["O", "12i", 0.1059, 0.7524, 0.5822]], "relaxed_in": "r²SCAN", "starting_structure": "a calculated one from the Materials Project"}, "values": {"filled_shells": {"Pb 6s": {"electrons_per_atom": 1.8, "centre_eV": -5.56, "lower_mark_eV": -7.9, "upper_mark_eV": -0.6}, "Pb 6p": {"electrons_per_atom": 1.0, "centre_eV": -3.0, "lower_mark_eV": -6.0, "upper_mark_eV": -0.7}, "Cd 4d": {"electrons_per_atom": 9.9, "centre_eV": -6.42, "lower_mark_eV": -7.2, "upper_mark_eV": -4.3}, "B 2p": {"electrons_per_atom": 1.0, "centre_eV": -4.53, "lower_mark_eV": -6.8, "upper_mark_eV": -2.7}, "O 2p": {"electrons_per_atom": 5.0, "centre_eV": -2.98, "lower_mark_eV": -6.5, "upper_mark_eV": -0.7}}, "shares_within_0.3_eV_of_the_valence_band_top_percent": {"O 2p": 80, "Pb 6s": 8, "Cd 4d": 6, "Pb 6p": 4, "the rest": 2}, "shares_within_0.3_eV_of_the_conduction_band_bottom_percent": {"Pb 6p": 64, "O 2p": 17, "Pb 6s": 7, "B 2p": 1, "the rest": 12}, "shares_of_the_highest_filled_state_percent": {"O 2p": 78, "Pb 6s": 12, "Pb 6p": 5, "Cd 4d": 3, "the rest": 2}, "shares_of_the_lowest_empty_state_percent": {"Pb 6p": 63, "O 2p": 17, "Pb 6s": 4, "Cd 4d": 1, "the rest": 15}}, "ground_state": {"method": "r²SCAN", "program": "our DFT code", "energy_above_hull_meV_per_atom": 0, "magnetic_order": "none"}, "run_times": {"this_property": ["Our DFT code, r²SCAN single point with density of states (44 atoms, 36 k-points, 392-point k-mesh for the density of states): 68 s on 16 vCPUs (AMD EPYC)."]}}